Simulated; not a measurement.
{"formula": "Mg2TiSn", "space_group": "P4/mmm", "property": "electric field gradients and quadrupole couplings", "method": {"name": "r²SCAN", "program": "dft", "known_error": "In our tests on 74 crystals, none a known magnet or with a U, 83 quadrupole couplings lay typically 10% from the measured ones, but small ones can be far off, and in four salts with nearly degenerate d orbitals Fe's Mössbauer splittings were mostly 1.6 to 3 times too large."}, "notes": ["The gradients are for atoms at rest. Vzz is the tensor's principal value of largest size. A coupling is the size of eQVzz/h, for the isotope's tabulated quadrupole moment Q (Stone, IAEA, INDC(NDS)-0833, 2021).", "Spin–orbit coupling is left out, which can move the gradients at and beside Sn. In our tests it moved some heavy elements' by next to nothing, and Bi's in Bi₂Se₃ by over half.", "The remaining notes are on the crystal's structure and ground state.", "r²SCAN can give a metal moments that are too large, or that the real one lacks, and can choose the wrong order."], "caution": "Some of these results are doubtful; see the notes after them.", "structure": {"cell": {"a": 4.256, "c": 4.436}, "sites": [["Mg", "2e", 0, 0.5, 0.5], ["Ti", "1a", 0, 0, 0], ["Sn", "1c", 0.5, 0.5, 0]], "relaxed_in": "r²SCAN", "starting_structure": "a calculated one from the Alexandria database"}, "values": {"sites": {"Mg": {"Vzz_1e21_V_per_m2": -1.07, "asymmetry": 0.76, "isotope": "25Mg", "quadrupole_coupling_size_MHz": 5.16, "highest_NQR_line_MHz": 1.42}, "Ti": {"Vzz_1e21_V_per_m2": -2.92, "asymmetry": 0.01, "Vzz_axis": "along c", "isotope": "49Ti", "quadrupole_coupling_size_MHz": 17.4, "highest_NQR_line_MHz": 3.73}, "Sn": {"Vzz_1e21_V_per_m2": 7.35, "asymmetry": 0.18}}}, "ground_state": {"method": "r²SCAN", "program": "dft", "energy_above_hull_meV_per_atom": 41, "magnetic_order": "antiferromagnetic"}, "notes_on_the_results": {"notes": ["At Mg and Sn, a coarser mesh of k-points may change the gradient by up to a quarter, or by 0.04 × 10²¹ V/m² where it is small.", "The gradients are those of the magnetic state, whose order, uneven filling of the orbitals or slight distortion can give a site a gradient or an asymmetry that the structure's symmetry forbids. Where it makes a site's atoms differ, the largest is given. Vzz runs from −1.07 to −0.97 at Mg. An NQR line leaves out the hyperfine field of that order, which would split it.", "The remaining notes are on the crystal's structure and ground state.", "In its magnetic order, a distortion strains the crystal by up to 0.6%, which is averaged out in the structure that is given."]}, "run_times": {"this_property": ["r²SCAN single point with electric field gradients, 2 runs (8 atoms, spin-polarised): 39 s (1,152 k-points) and 57 s (2,548 k-points) on 16 vCPUs (AMD EPYC)."]}}